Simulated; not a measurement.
{"formula": "MgGa2Cl8", "space_group": "C2/c", "property": "orbital make-up of the electronic states", "method": {"name": "r²SCAN+rVV10, with Löwdin's projections of the states", "program": "our DFT code", "known_error": "In our tests on 61 crystals, our DFT code and VASP agreed within 0.05 eV on a centre and 1 point on a share nine times in ten, but another choice of orbitals often changes a share by 10 to 60% of itself, and typically moves a centre by 0.1 eV, or by 0.3 for an early metal's d and 0.7 for a metal's p."}, "notes": ["Our DFT code projects the states on free atoms' orbitals, made orthogonal by Löwdin's method, and our own script averages over energy, so counts and shares are approximate.", "A shell's centre is the mean energy of the middle 80% of its filled states, over all its element's atoms, and its marks are the means around their 10% and 90% points. Its count includes its share of the bonds, so a formally empty shell has one too.", "Energies are from the valence-band top, and states are counted down to −17 eV. A shell may have gaps between its marks, so its centre is a mean and needn't be a level. Weight in a distant band can pull a mark far out, and the centre too.", "The shares of the highest filled and the lowest empty state are means over any states that are degenerate with them. Those within 0.3 eV can differ, since a flatter band nearby can outweigh that state.", "The rest of the states lies in shells that aren't named, such as most elements' outer s, or in no orbital, as between the atoms. Most metals' empty p shells aren't projected on, so their neighbours' counts and shares take in part of that weight.", "The remaining notes are on the crystal's structure and ground state.", "The gap of a halide in r²SCAN+rVV10 is typically 25 to 35% too narrow, by our tests."], "caution": "The crystal's structure or ground state is in some doubt; see the notes after the results.", "structure": {"cell": {"a": 17.03, "b": 7.514, "c": 11.691, "beta": 131.86}, "sites": [["Mg", "4e", 0, -0.0134, 0.25], ["Ga", "8f", 0.0902, 0.2578, 0.536], ["Cl", "8f", 0.0716, 0.2273, 0.1898], ["Cl", "8f", 0.0897, 0.2552, 0.7245], ["Cl", "8f", 0.1594, 0.0124, 0.5291], ["Cl", "8f", 0.1662, 0.4937, 0.5525]], "relaxed_in": "r²SCAN+rVV10", "starting_structure": "a calculated one from the Alexandria database"}, "values": {"filled_shells": {"Ga 4s": {"electrons_per_atom": 0.9, "centre_eV": -7.63, "lower_mark_eV": -14.6, "upper_mark_eV": -4.9}, "Ga 4p": {"electrons_per_atom": 1.5, "centre_eV": null, "lower_mark_eV": null, "upper_mark_eV": -1.9}, "Cl 3p": {"electrons_per_atom": 5.4, "centre_eV": -1.49, "lower_mark_eV": -3.6, "upper_mark_eV": -0.2}}, "shares_within_0.3_eV_of_the_valence_band_top_percent": {"Cl 3p": 98, "Ga 4p": 1, "the rest": 1}, "shares_within_0.3_eV_of_the_conduction_band_bottom_percent": {"Ga 4s": 47, "Cl 3p": 30, "Ga 4p": 3, "the rest": 20}, "shares_of_the_highest_filled_state_percent": {"Cl 3p": 99, "the rest": 1}, "shares_of_the_lowest_empty_state_percent": {"Ga 4s": 47, "Cl 3p": 28, "Ga 4p": 3, "the rest": 23}}, "ground_state": {"method": "r²SCAN+rVV10", "program": "our DFT code", "energy_above_hull_meV_per_atom": 0, "magnetic_order": "none"}, "notes_on_the_results": {"notes": ["Part of Ga 4p lies far down, among the s bands, which pull its lower mark down to −14.6 eV, and can pull its centre too, which comes out at −6.95 eV, so neither is given as a value.", "The remaining notes are on the crystal's structure and ground state.", "The crystal's relaxation moved far from the starting structure."]}, "run_times": {"this_property": ["Our DFT code, r²SCAN+rVV10 single point with density of states (22 atoms, 4×4×4 k-mesh, 9×9×9 k-mesh for the density of states): 2.2 min on 16 vCPUs (Intel Xeon)."]}}